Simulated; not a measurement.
{"formula": "YHf2Pt2", "space_group": "I4/mmm", "property": "Bader charges", "method": {"name": "r²SCAN, with Bader's analysis of the density", "program": "our DFT code", "known_error": "In our tests on over 100 crystals, our DFT code's and VASP's mean charges of an element differed by 0.01 e in the median, and by about 0.3 e at most, in perchlorates, where our DFT code's match a calculation with all the electrons."}, "notes": ["A Bader charge is not an oxidation state: in a salt it's usually smaller, and in an alloy it also counts how the atoms share the space.", "Our own script averages the atoms' charges, and gives any maximum of the density on a bond between two like atoms of a non-metal or metalloid to those atoms.", "Electrons between the atoms, as in an electride, count as an atom's unless the density has a maximum there.", "The values leave out spin–orbit coupling."], "values": {"mean_charges_e": {"Y": 1.69, "Hf": 1.51, "Pt": -2.36}, "mean_basin_volumes_Å3": {"Y": 17.8, "Hf": 15.4, "Pt": 31.4}}, "structure": {"cell": {"a": 4.544, "c": 10.788}, "sites": [["Y", "2a", 0, 0, 0], ["Hf", "4d", 0, 0.5, 0.25], ["Pt", "4e", 0, 0, 0.3791]], "relaxed_in": "r²SCAN", "starting_structure": "a calculated one from the Alexandria database"}, "ground_state": {"method": "r²SCAN", "program": "our DFT code", "energy_above_hull_meV_per_atom": 86, "magnetic_order": "none"}, "run_times": {"this_property": ["Our DFT code, r²SCAN single point with Bader charges (5 atoms, 864 k-points): 18 s on 4 vCPUs (AMD EPYC)."]}}